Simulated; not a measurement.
{"formula": "Ti6TaSn", "space_group": "Amm2", "property": "Bader charges", "method": {"name": "r²SCAN, with Bader's analysis of the density", "program": "our DFT code", "known_error": "In our tests on over 100 crystals, our DFT code's and VASP's mean charges of an element differed by 0.01 e in the median, and by about 0.3 e at most, in perchlorates, where our DFT code's match a calculation with all the electrons."}, "notes": ["Sites are numbered by element in the order of the structure's list, and are given only where an element's atoms differ by 0.05 e or more.", "A Bader charge is not an oxidation state: in a salt it's usually smaller, and in an alloy it also counts how the atoms share the space.", "Our own script averages the atoms' charges, and gives any maximum of the density on a bond between two like atoms of a non-metal or metalloid to those atoms.", "Electrons between the atoms, as in an electride, count as an atom's unless the density has a maximum there.", "The values leave out spin–orbit coupling."], "caution": "The crystal's structure or ground state is in some doubt; see the notes after the results.", "structure": {"cell": {"a": 4.719, "b": 6.017, "c": 10.008}, "sites": [["Ti", "2a", 0, 0, 0], ["Ti", "2b", 0.5, 0, 0.3136], ["Ti", "4d", 0, 0.2458, 0.2467], ["Ti", "4e", 0.5, 0.2467, 0.5614], ["Ta", "2a", 0, 0, 0.4904], ["Sn", "2b", 0.5, 0, 0.8154]], "relaxed_in": "r²SCAN", "starting_structure": "a calculated one from the Alexandria database"}, "values": {"mean_charges_e": {"Ti": 0.62, "Ta": -2.04, "Sn": -1.7}, "charges_of_unlike_sites_e": {"Ti1": 0.62, "Ti2": 0.58, "Ti3": 0.68, "Ti4": 0.59}, "mean_basin_volumes_Å3": {"Ti": 14.1, "Ta": 29.6, "Sn": 27.7}}, "ground_state": {"method": "r²SCAN", "program": "our DFT code", "energy_above_hull_meV_per_atom": 104, "magnetic_order": "antiferromagnetic", "kind_of_order_is_decided_in_this_method": false}, "notes_on_the_results": {"notes": ["The remaining notes are on the crystal's structure and ground state.", "The magnetic order is undecided, since the lowest states are too close to rank with confidence. DFT often gives a metal weak moments that the real one lacks, so this one's may not be real."]}, "run_times": {"this_property": ["Our DFT code, r²SCAN single point with Bader charges (16 atoms, 336 k-points, spin-polarised): 9.2 min on 16 vCPUs (Intel Xeon)."]}}